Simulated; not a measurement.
{"formula": "RbNd2CuSeS3", "space_group": "Cmcm", "property": "band gap", "method": {"name": "HSE06, without phonons or spin–orbit coupling", "program": "our DFT code", "known_error": "In our tests on 80 compounds of Cu or Ag, HSE06 missed the measured gap by 0.35 eV on average, and was usually too narrow."}, "notes": ["Real 4f levels can lie within the gap, and absorb light below it.", "Coordinates of k are in the reciprocal axes of the conventional cell.", "The remaining notes are on the crystal's structure and ground state.", "Nd is calculated as trivalent, with its 4f electrons held in the core, so their moment and levels are left out. Its PAW file is pslibrary's, regenerated with an added f projector that was set by agreement with VASP."], "structure": {"cell": {"a": 4.104, "b": 14.148, "c": 14.092}, "sites": [["Rb", "4c", 0, 0.1151, 0.25], ["Nd", "8f", 0, 0.3658, 0.0576], ["Cu", "4c", 0, 0.8342, 0.25], ["Se", "4c", 0, 0.4329, 0.25], ["S", "4a", 0, 0, 0], ["S", "8f", 0, 0.2585, 0.6133]], "relaxed_in": "r²SCAN+rVV10", "starting_structure": "a calculated one from the Open Quantum Materials Database"}, "values": {"band_gap_eV": 1.56, "gap_type": "indirect", "valence_top_at": "Γ", "conduction_bottom_at": "zone-boundary point k = (0, 1, 0)", "least_direct_gap_eV": 1.69, "least_direct_gap_at": "zone-boundary point k = (0, 1, 0)"}, "ground_state": {"method": "r²SCAN+rVV10", "program": "our DFT code", "energy_above_hull_meV_per_atom": 3, "band_gap_eV": 0.89, "magnetic_order_without_4f_moments": "none"}, "run_times": {"this_property": ["Our DFT code, HSE06 single point with band energies (16 atoms, 40 k-points, bands at 2 k-points): 86 s on 32 vCPUs (AMD EPYC)."]}}